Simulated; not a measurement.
{"formula": "K2SrV4O12", "space_group": "P4/nbm", "property": "electric field gradients and quadrupole couplings", "method": {"name": "r²SCAN", "program": "dft", "known_error": "In our tests on 74 crystals, 83 quadrupole couplings of various elements lay typically 10% from the measured ones, and within 25% four times in five, though small ones can be far off."}, "notes": ["The gradients are for atoms at rest. Vzz is the tensor's principal value of largest size. A coupling is the size of eQVzz/h, for the isotope's tabulated quadrupole moment Q (Stone, IAEA, INDC(NDS)-0833, 2021). A site's number counts its element's sites in the structure's order.", "The remaining notes are on the crystal's structure and ground state.", "In a chromate or an alkali metal's vanadate, the gap in r²SCAN can be too wide, as four were by 15 to 23% in our tests."], "structure": {"origin_choice": 2, "cell": {"a": 10.898, "c": 5.343}, "sites": [["K", "4e", 0, 0, 0], ["Sr", "2a", 0.25, 0.25, 0], ["V", "8l", 0.5301, 0.25, 0.5], ["O", "8m", 0.1259, 0.8741, 0.3958], ["O", "16n", 0.0552, 0.2046, 0.2641]], "relaxed_in": "r²SCAN", "starting_structure": "a measured one from the Crystallography Open Database"}, "values": {"sites": {"K": {"Vzz_1e21_V_per_m2": 1.33, "asymmetry": 0.18, "isotope": "39K", "quadrupole_coupling_size_MHz": 1.95, "highest_NQR_line_MHz": 0.978}, "Sr": {"Vzz_1e21_V_per_m2": 1.07, "asymmetry": 0.0, "isotope": "87Sr", "quadrupole_coupling_size_MHz": 7.89, "highest_NQR_line_MHz": 1.32}, "V": {"Vzz_1e21_V_per_m2": -4.38, "asymmetry": 0.48, "Vzz_axis": "at 34° to its shortest bond (to O)", "isotope": "51V", "quadrupole_coupling_size_MHz": 5.51, "highest_NQR_line_MHz": 1.15}, "O1": {"Vzz_1e21_V_per_m2": 4.08, "asymmetry": 0.75, "isotope": "17O", "quadrupole_coupling_size_MHz": 2.53, "highest_NQR_line_MHz": 0.697}, "O2": {"Vzz_1e21_V_per_m2": -2.93, "asymmetry": 0.22, "isotope": "17O", "quadrupole_coupling_size_MHz": 1.81, "highest_NQR_line_MHz": 0.539}}}, "ground_state": {"method": "r²SCAN", "program": "dft", "energy_above_hull_meV_per_atom": 0, "magnetic_order": "none"}, "notes_on_the_results": {"notes": ["By Löwdin's projections, V's d orbitals hold 3.28 electrons, and dxy + dx²−y² − (dxz + dyz)/2 − dz² is −0.21, with z along the axis of Vzz. These counts move charge from anions to cations, so they compare only between sites with like neighbours, and to about 0.03 electron. A positive imbalance makes Vzz more positive, but uneven p orbitals, which aren't counted, often outweigh it."]}, "run_times": {"this_property": ["r²SCAN single point with electric field gradients (38 atoms, 72 k-points): 12 s on 16 vCPUs (AMD EPYC).", "r²SCAN single point (38 atoms, 72 k-points): 19 s on 16 vCPUs (AMD EPYC).", "Together these used 8.3 vCPU-minutes."]}}